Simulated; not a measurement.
{"title": "C(CH₃)₃* → H* + CH₂C(CH₃)₂(g), at the two atoms of one dimer (Ge–C(CH₃)₃ and Ge–H) on Ge(001)-2×1", "sort": "β-hydride elimination", "process": "epitaxy on Ge from the vapour, or its doping, pretreatment or contamination", "equation": "C(CH₃)₃* → H* + CH₂C(CH₃)₂(g)", "surface": "Ge(001)-2×1: rows of dimers, eight to a cell. It is clean but for the reacting site. The site is the two atoms of one dimer (Ge and Ge), of which the first bears C(CH₃)₃ and the second H. In the equation, * marks a group on the surface.", "series": [{"series": "β-hydride elimination, as the crystal changes (reaction: C(CH₃)₃* → H* + CH₂C(CH₃)₂(g); face: (001)-2×1; cover of the other sites: none; site: the two atoms of one dimer; other atom's group: H)", "what_changes": "the crystal", "here": "Ge, at the two atoms of one dimer (Ge–C(CH₃)₃ and Ge–H)"}, {"series": "β-hydride elimination, as the reaction changes (crystal: Ge; face: (001)-2×1; cover of the other sites: none; site: the two atoms of one dimer; other atom's group: H)", "what_changes": "the reaction", "here": "C(CH₃)₃* → H* + CH₂C(CH₃)₂(g), at the two atoms of one dimer (Ge–C(CH₃)₃ and Ge–H)"}, {"series": "β-hydride elimination, as the cover of the other sites changes (reaction: C(CH₃)₃* → H* + CH₂C(CH₃)₂(g); crystal: Ge; face: (001)-2×1; other atom's group: H; at the two atoms of one dimer (Ge–C(CH₃)₃ and Ge–H))", "what_changes": "the cover of the other sites", "here": "none"}], "method": {"slab": "The slab has 7 atomic layers, and was built at the bulk's r²SCAN+rVV10 lattice constants. Its lowest two layers are held, as is the underside's ending of H. The top's reconstruction and cover were chosen, and weren't tested against others. For this record DFT relaxed all but the 64 held atoms of the slab's 158 (Ge₁₁₂C₄H₄₂), in a periodic cell of 16.00 by 16.00 Å at 90° (2.56 nm²) that is 25 Å high.", "dft": "Plane-wave PAW DFT in our DFT code, with a cutoff of 510 eV (around which the plane waves fade out), the single k-point (0.25, 0.25), Gaussian smearing of 0.02 eV and a dipole correction. Each gas is one molecule in a box, at the same cutoff. Structures were converged on r²SCAN+rVV10's own forces, to 0.03 eV/Å unless a doubt says otherwise, by our optimiser, in which a learned potential only chooses the next point. Each energy is then a single point with a search for lower electronic states, magnetic ones included. The values in HSE06-D3(BJ), rev-vdW-DF2 and RPBE are such single points on r²SCAN+rVV10's structures, and not those methods' own minima or saddles. RPBE has no dispersion term, so can put a state that dispersion binds, as it does a large adsorbed molecule, far too high.", "search": "Paths were searched with the potential PET-MAD (PET-MAD-S 1.6, learned from r²SCAN without spin), with D3(BJ) added. From 12 choices of reacting atoms it relaxed 99 poses with the bonds half made, tried to climb from 13 of them to saddles, and drove the bonds from 10 other starts, and found 8 paths, repeats included. The choices were of these sorts: the group's β H atom goes to the Ge atom that bore the alkyl; the group's β H atom goes to a surface Ge atom that is two bonds from its site; the group's β H atom goes to a surface Ge atom that is three or more bonds from its site. 2 of the lowest paths were then tried in DFT. The record gives one that runs downhill from the gas if there is one, and otherwise the lowest, preferring those without side reactions. Each saddle has a negative curvature in DFT, and was followed down on both sides. A lower path, or another reaction altogether, may exist.", "zero_point_terms": "They are harmonic, from the vibrations of 14 atoms at and around the reacting bonds, with all the others held. Each is for r²SCAN+rVV10's own states, and needn't suit a method whose value is between others. None is given for a value whose free molecule isn't wholly among those atoms.", "warnings": "The optimiser's points go through the program's interface for dynamics, which can warn of a trajectory's energy whenever the search jumps to an unrelated structure. A real change of electronic state at a given structure shows against its single point, and is then listed as a doubt."}, "known_errors": ["Too few measurements were found to check this sort of step. Against 2 barriers to ethylene's leaving from ethyl groups on Si(001), with and without Ge, with zero-point terms added and the lowest of our mechanisms for each, r²SCAN+rVV10 was off by 0.06 eV on average (3% of their mean size), and too high in 1. On the same structures the error was 0.17 eV (9%) in HSE06-D3(BJ), 0.16 eV (8%) in rev-vdW-DF2, 0.59 eV (31%) in RPBE. Both references rest on desorption peaks with an assumed prefactor, and are uncertain by about 15%.", "In 94 random steps of this kind, a second search with two to four times the tries found a path more than 0.1 eV lower, or one with no barrier, in 6, where barriers averaged 1.0 eV. Six slower ones hadn't ended, and neither search can find a mechanism that wasn't among its routes.", "On our structures, mostly of non-metals, VASP's single points repeated 133 of r²SCAN+rVV10's barriers to 0.008 eV on average (1% of their mean size), and 159 reaction energies to 0.012 eV (1%). A finer k-mesh moved such values by under 0.01 eV on average (under 1%), and by 0.17 eV at most.", "Energies are electronic ones, extrapolated to no smearing, with no zero-point, thermal or entropy terms and no spin–orbit coupling. They hold for this slab and coverage, and the slab's size wasn't varied for this case."], "reacting_bonds": {"site_and_mechanism": "the group's β H atom goes to a surface Ge atom that is two bonds from its site", "bonds_to_form": ["H149–Ge15"], "bonds_to_break": ["C147–H149"], "bonds_free_to_break_or_stay": ["Ge11–C147", "Ge11–C146"]}, "outcome": "One saddle was found on the path.", "values": [{"quantity": "barrier", "definition": "The energy of the saddle less that of the surface before the step.", "eV": {"r²SCAN+rVV10": 1.91, "HSE06-D3(BJ)": 2.1, "rev-vdW-DF2": 1.79, "RPBE": 1.87}, "agreement": "The slab's 3 methods with dispersion span 0.31 eV, or 16% of r²SCAN+rVV10's value.", "zero_point_term_to_add_eV": {"r²SCAN+rVV10": -0.18}}, {"quantity": "reverse barrier", "definition": "The energy of the saddle less that of the path's end.", "eV": {"r²SCAN+rVV10": 1.1, "HSE06-D3(BJ)": 1.17, "rev-vdW-DF2": 0.95, "RPBE": 1.0}, "agreement": "The slab's 3 methods with dispersion span 0.22 eV, or 20% of r²SCAN+rVV10's value.", "zero_point_term_to_add_eV": {"r²SCAN+rVV10": -0.08}}, {"quantity": "reaction energy", "definition": "The energy of the products apart less that of the surface before the step. It's negative where the step releases energy. The surface after was relaxed from this path's end, and may not be in its lowest form.", "eV": {"r²SCAN+rVV10": 1.87, "HSE06-D3(BJ)": 2.01, "rev-vdW-DF2": 1.67, "RPBE": 0.91}, "agreement": "The slab's 3 methods with dispersion agree on the sign, and span 0.34 eV, or 18% of r²SCAN+rVV10's value. RPBE, without dispersion, has the same sign as r²SCAN+rVV10."}, {"quantity": "reaction energy to the lowest product found", "definition": "The same equation's energy, to the lowest product of a separate search over sites and conformers, which a learned potential proposed and DFT relaxed. No path to that product was calculated. This case's series take this value. Its route or site, before it relaxed: the group's β H atom goes to the Ge atom that bore the alkyl. In it Ge11 is bonded to H157, Ge23, Ge27 and Ge12; H157 is bonded to Ge11.", "eV": {"r²SCAN+rVV10": 1.52, "HSE06-D3(BJ)": 1.64, "rev-vdW-DF2": 1.41, "RPBE": 0.62}, "agreement": "The slab's 3 methods with dispersion agree on the sign, and span 0.23 eV, or 15% of r²SCAN+rVV10's value. RPBE, without dispersion, has the same sign as r²SCAN+rVV10."}, {"quantity": "reaction energy before anything leaves", "definition": "The energy of the path's end less that of the surface before the step.", "eV": {"r²SCAN+rVV10": 0.81, "HSE06-D3(BJ)": 0.93, "rev-vdW-DF2": 0.83, "RPBE": 0.86}, "agreement": "The slab's 3 methods with dispersion agree on the sign, and span 0.12 eV, or 15% of r²SCAN+rVV10's value. RPBE, without dispersion, has the same sign as r²SCAN+rVV10.", "zero_point_term_to_add_eV": {"r²SCAN+rVV10": -0.1}}, {"quantity": "desorption energy of what leaves", "definition": "The energy of the products apart less that of the path's end. It includes the surface's relaxation afterwards, and no barrier to it was searched for.", "eV": {"r²SCAN+rVV10": 1.06, "HSE06-D3(BJ)": 1.07, "rev-vdW-DF2": 0.84, "RPBE": 0.05}, "agreement": "The slab's 3 methods with dispersion agree on the sign, and span 0.23 eV, or 22% of r²SCAN+rVV10's value. RPBE, without dispersion, has the same sign as r²SCAN+rVV10."}], "rate_constants": {"about": "log₁₀ of rates in s⁻¹ over one saddle at one site, by harmonic transition-state theory. Each takes its method's energies, and r²SCAN+rVV10's quantum vibrations of the atoms that the zero-point terms cover, with those under 50 cm⁻¹ raised to that. The spread is that of the methods with dispersion. It isn't the whole error, since tunnelling, other paths, anharmonic motion and the other atoms' entropy are left out. None is given where a barrier is too low for the theory, or from a molecule that the method binds by under 3kT. They haven't been checked against measurements, and aren't rates of growth or etching.", "tables": [{"of": "From the surface before the step over the saddle.", "rates": [{"celsius": 300, "log10_per_second": {"r²SCAN+rVV10": -2.4, "HSE06-D3(BJ)": -4.0, "rev-vdW-DF2": -1.3, "RPBE": -2.0}, "spread_in_decades": 2.7}, {"celsius": 400, "log10_per_second": {"r²SCAN+rVV10": -0.1, "HSE06-D3(BJ)": -1.5, "rev-vdW-DF2": 0.9, "RPBE": 0.3}, "spread_in_decades": 2.4}, {"celsius": 500, "log10_per_second": {"r²SCAN+rVV10": 1.7, "HSE06-D3(BJ)": 0.5, "rev-vdW-DF2": 2.5, "RPBE": 2.0}, "spread_in_decades": 2.0}]}, {"of": "Backwards from the path's end over the saddle. The molecule can desorb instead, so this doesn't rank gases by how readily they react.", "rates": [{"celsius": 300, "log10_per_second": {"r²SCAN+rVV10": 3.9, "HSE06-D3(BJ)": 3.4, "rev-vdW-DF2": 5.2, "RPBE": null}, "spread_in_decades": 1.8}, {"celsius": 400, "log10_per_second": {"r²SCAN+rVV10": 5.3, "HSE06-D3(BJ)": 4.8, "rev-vdW-DF2": 6.4, "RPBE": null}, "spread_in_decades": 1.6}, {"celsius": 500, "log10_per_second": {"r²SCAN+rVV10": 6.3, "HSE06-D3(BJ)": 5.9, "rev-vdW-DF2": 7.3, "RPBE": null}, "spread_in_decades": 1.4}]}]}, "states": {"about": "All of these are r²SCAN+rVV10's, unless a key names another method. An atom's number is its place in the cell, and a bonded neighbour is any atom within about 1.3 times the sum of the covalent radii, which at a saddle can be a mere contact. Energies count from the surface before the step, with any arriving gas far away. An imaginary wavenumber is from DFT's curvature along a direction that the optimiser's model gave, so its size is a lower limit. Stiff vibrations are the harmonic ones above 1300 cm⁻¹, of the atoms around the reacting bonds alone. Bader's charges are left out where their basins were doubtful, and on a slab with covalent bonds between like atoms, where their signs can mislead. Löwdin's are on another scale, and are too positive by the electrons that their orbitals miss, as their mean shows. A slab's gap and edges are those of the whole thin slab at its k-points, surface states and underside included, so they aren't the material's own. Those points omit Γ, so they can overstate even the slab's gap, and serve only to compare states. Where a molecule has no bound empty level, its LUMO is a state of its box. The dipole is the whole cell's, and is positive where its positive end is on top.", "in_order": [{"state": "the surface before the step", "is": "a minimum", "energy_eV": 0.0, "lengths_Å": {"H149–Ge15": 4.62, "C147–H149": 1.09, "Ge11–C147": 2.88, "Ge11–C146": 2.01}, "stiff_vibrations_per_cm": [1389, 1473, 1483, 2983, 3045, 3062], "bonded_neighbours_Å": {"Ge11": "C146 2.01, Ge23 2.46, Ge27 2.46, Ge12 2.50", "Ge15": "Ge31 2.44, Ge27 2.44, Ge16 2.51", "C146": "C151 1.52, C155 1.53, C147 1.53, Ge11 2.01", "C147": "H150 1.09, H149 1.09, H148 1.10, C146 1.53", "H149": "C147 1.09"}, "loewdin_charges_e": {"Ge11": 0.26, "Ge15": 0.2, "C146": -0.05, "C147": -0.44, "H149": 0.18, "mean of all atoms": 0.03}, "gap_eV": {"r²SCAN+rVV10": 0.74, "HSE06-D3(BJ)": 1.1}, "band_edges_from_the_vacuum_eV": {"r²SCAN+rVV10": {"highest_filled": -4.98, "lowest_empty": -4.24}, "HSE06-D3(BJ)": {"highest_filled": -5.09, "lowest_empty": -3.99}}, "dipole_e_Å": 0.12}, {"state": "the path's start", "is": "a minimum", "energy_eV": 0.0, "lengths_Å": {"H149–Ge15": 3.23, "C147–H149": 1.09, "Ge11–C147": 2.87, "Ge11–C146": 2.01}}, {"state": "the saddle", "is": "a saddle", "energy_eV": 1.91, "lengths_Å": {"H149–Ge15": 1.63, "C147–H149": 1.88, "Ge11–C147": 3.08, "Ge11–C146": 2.34}, "angles_deg": {"C147–H149–Ge15": 156}, "imaginary_wavenumber_per_cm": 595, "stiff_vibrations_per_cm": [1335, 1486, 1628, 3125, 3222], "bonded_neighbours_Å": {"Ge11": "C146 2.34, Ge27 2.42, Ge23 2.49, Ge12 2.52", "Ge15": "H149 1.63, Ge27 2.43, Ge31 2.49, Ge16 2.57", "C146": "C147 1.40, C151 1.52, C155 1.53, Ge11 2.34", "C147": "H150 1.08, H148 1.08, C146 1.40", "H149": "Ge15 1.63"}, "loewdin_charges_e": {"Ge11": 0.22, "Ge15": 0.08, "C146": 0.01, "C147": -0.23, "H149": -0.02, "mean of all atoms": 0.03}, "gap_eV": {"r²SCAN+rVV10": 0.69, "HSE06-D3(BJ)": 1.01}, "dipole_e_Å": 0.36}, {"state": "the path's end", "is": "a minimum", "energy_eV": 0.81, "lengths_Å": {"H149–Ge15": 1.55, "C147–H149": 3.47, "Ge11–C147": 2.28, "Ge11–C146": 2.71}, "stiff_vibrations_per_cm": [1346, 1413, 1554, 1993, 3110, 3202], "bonded_neighbours_Å": {"Ge11": "C147 2.28, Ge23 2.46, Ge27 2.47, Ge12 2.51", "Ge15": "H149 1.55, Ge27 2.46, Ge31 2.47, Ge16 2.58", "C146": "C147 1.37, C155 1.48, C151 1.49", "C147": "H150 1.08, H148 1.09, C146 1.37, Ge11 2.28", "H149": "Ge15 1.55"}, "loewdin_charges_e": {"Ge11": 0.23, "Ge15": 0.05, "C146": 0.21, "C147": -0.35, "H149": -0.04, "mean of all atoms": 0.03}, "gap_eV": {"r²SCAN+rVV10": 0.69, "HSE06-D3(BJ)": 1.04}, "dipole_e_Å": 0.49}, {"state": "the surface after the step", "is": "a minimum", "lengths_Å": {"H149–Ge15": 1.55}, "stiff_vibrations_per_cm": [2023], "bonded_neighbours_Å": {"Ge11": "Ge27 2.41, Ge23 2.42, Ge12 2.51", "Ge15": "H149 1.55, Ge27 2.47, Ge31 2.47, Ge16 2.58", "H149": "Ge15 1.55"}, "loewdin_charges_e": {"Ge11": 0.22, "Ge15": 0.08, "H149": -0.03, "mean of all atoms": 0.03}, "gap_eV": {"r²SCAN+rVV10": 0.7, "HSE06-D3(BJ)": 1.05}, "band_edges_from_the_vacuum_eV": {"r²SCAN+rVV10": {"highest_filled": -5.11, "lowest_empty": -4.41}, "HSE06-D3(BJ)": {"highest_filled": -5.21, "lowest_empty": -4.17}}, "dipole_e_Å": -0.12}, {"state": "the leaving gas", "is": "a molecule of C₄H₈", "stiff_vibrations_per_cm": [1326, 1445, 1693, 3130, 3209], "bonded_neighbours_Å": {"C146": "C147 1.33, C151 1.50, C155 1.50", "C147": "H148 1.08, H150 1.08, C146 1.33"}, "loewdin_charges_e": {"C146": 0.1, "C147": -0.36, "mean of all atoms": 0.04}, "homo_lumo_gap_eV": {"r²SCAN+rVV10": 5.79, "HSE06-D3(BJ)": 6.17}}]}, "structures": {"about": "Positions in Å of the reacting groups and the atoms that hold them, with the vacuum along +z. The slab is periodic in its plane, so two bonded atoms may be printed a cell apart. The minima and saddles are r²SCAN+rVV10's.", "the path's start": "Ge11 8.82 8.00 15.35; Ge12 11.32 8.00 15.29; Ge15 9.04 12.04 14.93; Ge16 11.42 11.98 15.74; Ge23 8.11 6.03 14.06; Ge27 8.11 9.96 14.05; Ge31 8.09 14.14 14.14; C146 8.00 8.00 17.19; C147 8.47 9.26 17.92; H148 9.56 9.29 18.01; H149 8.15 10.17 17.41; H150 8.05 9.28 18.93; C151 6.48 8.00 17.04; H152 6.13 8.89 16.50; H153 6.12 7.12 16.51; H154 6.01 8.01 18.03; C155 8.47 6.75 17.92; H156 9.56 6.71 18.01; H157 8.05 6.73 18.93; H158 8.14 5.84 17.41", "the saddle": "Ge11 8.83 8.17 15.15; Ge12 11.35 8.05 15.27; Ge15 8.92 11.91 15.24; Ge16 11.44 11.96 15.77; Ge23 8.08 6.04 14.11; Ge27 8.14 10.08 13.85; Ge31 8.11 14.04 14.23; C146 7.80 8.38 17.24; C147 7.92 9.70 17.66; H148 8.79 10.03 18.22; H149 8.29 11.16 16.53; H150 7.04 10.33 17.70; C151 6.40 7.90 16.91; H152 5.88 8.59 16.24; H153 6.39 6.91 16.45; H154 5.81 7.84 17.84; C155 8.68 7.35 17.96; H156 9.68 7.73 18.15; H157 8.21 7.12 18.92; H158 8.76 6.42 17.40", "the path's end": "Ge11 8.86 8.04 15.10; Ge12 11.37 8.00 15.26; Ge15 8.85 12.03 15.37; Ge16 11.39 11.97 15.81; Ge23 8.09 5.97 14.03; Ge27 8.11 10.12 14.01; Ge31 8.13 14.05 14.15; C146 7.83 7.17 17.45; C147 8.05 8.50 17.19; H148 8.95 8.99 17.57; H149 8.08 11.93 16.72; H150 7.22 9.15 16.94; C151 6.49 6.56 17.21; H152 5.85 7.19 16.60; H153 6.58 5.57 16.74; H154 6.00 6.39 18.18; C155 8.88 6.30 18.05; H156 9.83 6.81 18.16; H157 8.53 5.96 19.03; H158 9.02 5.40 17.45"}, "run_times": ["relaxations with the learned potential PET-MAD and D3(BJ) (158 atoms): 57 s on 8 vCPUs (AMD EPYC).", "r²SCAN+rVV10 relaxation in our DFT code, with the learned potential PET-MAD choosing the steps, 9 runs (146 to 158 atoms): 228 to 842 s each on 16 vCPUs (AMD EPYC, Intel Xeon).", "r²SCAN+rVV10 single point in our DFT code, with a search for lower electronic states, 11 runs (146 to 158 atoms): 230 to 1,295 s each on 16 vCPUs (AMD EPYC, Intel Xeon, Intel Xeon 6975P-C).", "search for the step's paths with the learned potential PET-MAD and D3(BJ) (158 atoms): 3,015 s on 16 vCPUs (AMD EPYC).", "r²SCAN+rVV10 search for saddles and their ends in our DFT code, with the learned potential PET-MAD choosing the steps (158 atoms): 4,127 s on 16 vCPUs (Intel Xeon).", "search for the lowest product with the learned potential PET-MAD and D3(BJ) (158 atoms): 199 s on 16 vCPUs (Intel Xeon).", "r²SCAN+rVV10 relaxation of a molecule in our DFT code, with the learned potential PET-MAD choosing the steps (12 atoms): 66 s on 8 vCPUs (Intel Xeon).", "r²SCAN+rVV10 single point of a molecule in our DFT code, with a search for lower electronic states (12 atoms): 104 s on 8 vCPUs (Intel Xeon).", "rev-vdW-DF2 single point in our DFT code, with a search for lower electronic states, 2 runs (146 to 158 atoms): 196 to 266 s each on 16 vCPUs (Intel Xeon, Intel Xeon 6975P-C).", "RPBE single point in our DFT code, with a search for lower electronic states, 2 runs (146 to 158 atoms): 210 to 260 s each on 16 vCPUs (Intel Xeon).", "a run of our DFT code that needed more memory (146 atoms): 1,221 s on 16 vCPUs (Intel Xeon).", "HSE06-D3(BJ) single point in our DFT code, with a search for lower electronic states, 2 runs (146 to 158 atoms): 42 s each on one H100.", "rev-vdW-DF2 single point of a molecule in our DFT code, with a search for lower electronic states (12 atoms): 21 s on 8 vCPUs (AMD EPYC).", "RPBE single point of a molecule in our DFT code, with a search for lower electronic states (12 atoms): 7 s on 8 vCPUs (AMD EPYC).", "HSE06-D3(BJ) single point of a molecule in our DFT code, with a search for lower electronic states (12 atoms): 14 s on 8 vCPUs (AMD EPYC).", "rev-vdW-DF2 single points on 3 structures in our DFT code, with a search for lower electronic states (158 atoms): 913 s on 16 vCPUs (AMD EPYC).", "RPBE single points on 3 structures in our DFT code, with a search for lower electronic states (158 atoms): 865 s on 16 vCPUs (Intel Xeon).", "HSE06-D3(BJ) single points on 3 structures in our DFT code, with a search for lower electronic states (158 atoms): 112 s on one H100.", "r²SCAN+rVV10 force constants by finite differences in our DFT code, 4 runs (146 to 158 atoms): 1,624 to 3,779 s each on 16 vCPUs (AMD EPYC, Intel Xeon).", "r²SCAN+rVV10 force constants by finite differences in our DFT code (12 atoms): 123 s on 8 vCPUs (AMD EPYC)."]}